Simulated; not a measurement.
{"formula": "Sc5MoN6", "space_group": "C2/m", "property": "altermagnetism and spin splitting", "method": {"name": "r²SCAN", "program": "dft", "known_error": "Its classing of a given order agreed with a second analysis for all 137 antiferromagnets in our tests, so it is as sure as the calculated order and structure."}, "notes": ["In the calculated order, spins are opposed in half of the Mo–Mo pairs at 5.46 Å and in all at 6.30 Å. The real crystal's pattern can be another.", "The remaining notes are on the crystal's structure and ground state.", "r²SCAN can give a metal moments that are too large, or that the real one lacks, and can choose the wrong order."], "values": {"is_altermagnet": false, "largest_spin_moment_within_a_sphere_μB": 1.17}, "structure": {"cell": {"a": 5.456, "b": 9.459, "c": 5.466, "beta": 109.53}, "sites": [["Sc", "2a", 0, 0, 0], ["Sc", "4g", 0, 0.3332, 0], ["Sc", "4h", 0, 0.1668, 0.5], ["Mo", "2d", 0, 0.5, 0.5], ["N", "4i", 0.2523, 0, 0.7502], ["N", "8j", 0.2478, 0.3344, 0.7474]], "relaxed_in": "r²SCAN", "starting_structure": "a calculated one from the Alexandria database"}, "ground_state": {"method": "r²SCAN", "program": "dft", "energy_above_hull_meV_per_atom": 4, "magnetic_order": "antiferromagnetic"}, "notes_on_the_results": {"notes": ["It isn't an altermagnet, since a translation takes one spin's atoms to the other's, which makes the two spins' bands the same at every k-point. None of the orders that were searched is one."]}}